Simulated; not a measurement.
{"material": "amorphous Ta₄₃Y₃₅Hf₂₂ oxide", "family": "amorphous high-κ oxides", "design": {"base": "Ta", "second": "Hf", "second_percent": 22, "third": "Y", "third_percent": 35, "fourth": null, "fourth_percent": 0, "nitrogen": 0}, "nominal_atomic_percent": {"Hf": 7.24, "O": 67.11, "Ta": 14.14, "Y": 11.51}, "method": "One cell of this glass, which learned potentials quenched from the melt and DFT then relaxed. One cell's values scatter about the glass's. Springs kept the hot anions from pairing. So fast a quench leaves more disorder than a real glass has, and the composition may really crystallise or unmix. VASP then calculated the cells in r²SCAN+rVV10 at one k-point, without spin. A cell counts as relaxed if no force is over 0.15 eV/Å. A learned potential proposes how the ions follow a strain or a field, and directions in which it slides are pinned. That can leave one cell's modulus a fifth too high. The moduli are Voigt's averages, an upper bound. Neighbours are counted within 1.32 times the cation's usual distance to its three nearest anions, and their means are over the cations. The mean bond length averages each kind of bond's median. The formation energy is from the elements' crystals and molecules, whose runs had their own cutoff and k-meshes, with no correction. The electrons' responses are plain r²SCAN's. The spectrum is of independent electrons on a finer mesh, with the empty bands raised by HSE06's shift. Tauc's line is fitted where α is 30,000 to 200,000 per cm, and no gap is given where it ends well below the cells' lowest transitions. The index is at 633 nm, from ε∞ in a finite field, with that spectrum's dispersion.", "check_against_measurements": {"summary": "Against measurements on dense films and bulk glasses of oxides and oxynitrides, this method's mean error, and its root-mean-square error in a change, were: density 1% low and 5% (45 cases); Young's modulus 18% low and 21% (29 cases); index 1% high and 3% (34 cases); dielectric constant κ 3% low and 37% (76 cases); Tauc gap 13% low and 23% (31 cases, and 1 with no value). Over amorphous materials of all sorts, they were 1% high and 2% for 50 bond lengths, and 1% high and 13% for 53 coordination numbers. No formation energy or thermal conductivity was compared.", "properties": {"density": {"bar": "met", "least_change_taken_as_resolved": "12%"}, "Young's modulus": {"bar": "missed, with an error in a change of 21% (23% among films), against a bar of 11% and 64% for predicting no change", "least_change_taken_as_resolved": "26%"}, "refractive index": {"bar": "missed, with an error in a change of 4.1% among films, against a bar of 3.5% and 19% for predicting no change", "least_change_taken_as_resolved": "7%"}, "dielectric constant κ": {"bar": "missed, with an error in a change of 37% (45% among films), against a bar of 15% and 90% for predicting no change", "least_change_taken_as_resolved": "57%"}, "Tauc gap": {"bar": "missed, with an error in a change of 23%, against a bar of 9% and 39% for predicting no change", "least_change_taken_as_resolved": "26%"}, "mean bond length": {"bar": "missed, with an error in a change of 2.7% among films, against a bar of 2% and 22% for predicting no change", "least_change_taken_as_resolved": "4%"}, "mean coordination number": {"bar": "missed, with an error in a change of 13% (15% among films), against a bar of 10% and 69% for predicting no change", "least_change_taken_as_resolved": "17%"}}}, "atoms_in_the_cell": {"Hf": 8, "O": 69, "Ta": 14, "Y": 12}, "density_g_per_cm3": 7.667, "youngs_modulus_gpa": 112.717, "mean_coordination": 6.324, "mean_bond_length_angstrom": 2.136, "formation_energy_ev_per_atom": -3.499, "bulk_modulus_gpa": 91.376, "shear_modulus_gpa": 43.54, "failures": [], "structure_from_the_learned_potential": {"cubic_cell_side_angstrom": 11.046, "positions_angstrom": {"Hf": [[6.948, 5.725, 4.055], [7.593, 9.668, 7.203], [1.817, 6.812, 2.936], [1.967, 0.643, 4.114], [4.549, 7.476, 5.315], [10.351, 0.531, 6.449], [7.456, 9.386, 3.512], [2.527, 2.71, 6.725]], "O": [[0.072, 4.639, 8.818], [8.35, 7.709, 7.715], [1.785, 2.271, 8.572], [10.879, 0.035, 4.035], [9.482, 2.239, 5.624], [7.323, 8.118, 1.487], [1.14, 3.979, 5.946], [2.294, 6.398, 9.187], [0.039, 5.813, 3.141], [6.81, 10.648, 10.723], [5.902, 7.516, 6.969], [9.727, 9.447, 6.0], [3.432, 8.864, 9.005], [10.588, 10.807, 10.283], [6.669, 7.745, 9.956], [9.443, 2.761, 2.947], [3.714, 2.91, 5.075], [10.375, 1.646, 8.202], [1.145, 8.666, 10.382], [1.638, 9.795, 5.056], [9.589, 7.859, 10.685], [9.344, 3.148, 10.13], [0.638, 10.43, 8.0], [7.777, 5.1, 8.317], [4.669, 0.738, 0.7], [0.597, 8.462, 2.682], [3.429, 7.893, 3.567], [9.066, 9.928, 1.265], [6.181, 10.501, 2.387], [6.423, 1.43, 5.354], [2.848, 7.111, 6.316], [5.322, 5.345, 8.697], [7.576, 3.968, 4.733], [5.924, 10.54, 7.852], [0.037, 7.826, 7.946], [4.205, 8.773, 0.457], [6.772, 2.349, 2.619], [5.076, 5.5, 5.015], [10.327, 4.928, 0.719], [4.005, 0.21, 4.301], [8.272, 6.825, 5.168], [2.021, 6.899, 1.036], [8.351, 0.329, 3.646], [5.503, 5.107, 2.606], [8.053, 5.675, 2.33], [6.126, 7.784, 3.828], [3.967, 2.943, 2.278], [8.442, 1.299, 0.854], [0.281, 7.489, 5.311], [6.792, 9.867, 5.37], [8.666, 9.7, 9.197], [3.838, 0.989, 7.042], [3.01, 4.428, 7.757], [2.506, 4.988, 3.541], [4.153, 6.135, 10.804], [4.559, 3.208, 9.694], [0.515, 1.972, 0.027], [4.241, 9.396, 6.047], [7.383, 2.586, 8.318], [6.985, 4.949, 10.855], [1.209, 2.179, 2.96], [2.108, 4.019, 10.784], [1.199, 1.337, 5.911], [2.564, 0.285, 10.18], [9.269, 8.54, 3.499], [8.51, 0.316, 7.25], [6.644, 2.419, 10.845], [10.088, 5.49, 6.607], [2.281, 10.984, 2.217]], "Ta": [[4.127, 4.114, 3.675], [2.87, 7.721, 10.527], [9.638, 7.244, 6.316], [10.625, 8.946, 9.443], [0.069, 3.863, 10.487], [6.71, 6.676, 8.398], [6.485, 1.044, 1.262], [8.0, 9.125, 0.022], [6.419, 3.754, 9.441], [10.983, 9.145, 4.302], [5.062, 0.131, 5.947], [7.92, 2.092, 4.347], [3.418, 4.764, 9.588], [0.968, 0.811, 9.383]], "Y": [[8.3, 3.684, 1.172], [9.773, 6.974, 1.841], [4.045, 9.775, 2.446], [4.643, 10.505, 9.793], [9.356, 3.645, 7.626], [2.308, 9.073, 7.064], [0.162, 3.805, 3.993], [5.967, 6.472, 0.977], [2.669, 1.825, 1.006], [1.299, 5.787, 7.198], [10.171, 0.782, 2.021], [8.526, 1.039, 9.548]]}}, "structure_relaxed_by_dft": {"cubic_cell_side_angstrom": 10.992, "positions_angstrom": {"Hf": [[6.894, 5.67, 4.048], [7.593, 9.605, 7.163], [1.789, 6.787, 2.939], [2.067, 0.807, 4.135], [4.52, 7.42, 5.294], [10.294, 0.513, 6.372], [7.441, 9.318, 3.472], [2.494, 2.665, 6.777]], "O": [[0.046, 4.663, 8.766], [8.34, 7.647, 7.654], [1.735, 2.366, 8.628], [10.836, 0.112, 4.063], [9.463, 2.242, 5.58], [7.316, 8.058, 1.51], [1.079, 3.889, 5.983], [2.268, 6.345, 9.134], [0.001, 5.816, 3.173], [6.784, 10.603, 10.667], [5.9, 7.447, 6.913], [9.71, 9.415, 5.966], [3.42, 8.796, 8.938], [10.534, 10.748, 10.286], [6.645, 7.738, 9.912], [9.367, 2.75, 2.935], [3.417, 2.688, 4.905], [10.336, 1.629, 8.162], [1.151, 8.626, 10.342], [1.704, 9.817, 4.987], [9.543, 7.828, 10.645], [9.299, 3.135, 10.068], [0.59, 10.341, 7.993], [7.764, 5.066, 8.276], [4.638, 0.73, 0.693], [0.632, 8.478, 2.614], [3.409, 7.85, 3.55], [8.988, 9.897, 1.298], [6.151, 10.427, 2.364], [6.379, 1.446, 5.351], [2.827, 7.07, 6.279], [5.294, 5.308, 8.633], [7.563, 3.955, 4.78], [5.923, 10.467, 7.82], [0.05, 7.757, 7.892], [4.196, 8.714, 0.461], [6.715, 2.336, 2.63], [5.012, 5.386, 5.014], [10.275, 4.919, 0.733], [4.067, 0.182, 4.271], [8.221, 6.804, 5.115], [2.013, 6.831, 1.037], [8.306, 0.306, 3.67], [5.433, 5.07, 2.607], [7.979, 5.621, 2.329], [6.09, 7.707, 3.81], [3.943, 2.969, 2.215], [8.405, 1.303, 0.872], [0.351, 7.512, 5.253], [6.762, 9.807, 5.341], [8.642, 9.651, 9.138], [3.831, 0.975, 7.04], [3.052, 4.425, 7.65], [2.47, 4.971, 3.575], [4.142, 6.082, 10.731], [4.533, 3.151, 9.615], [0.487, 1.963, 0.05], [4.233, 9.318, 6.027], [7.353, 2.568, 8.233], [6.942, 4.948, 10.784], [1.169, 2.231, 2.943], [2.096, 4.01, 10.75], [1.213, 1.258, 5.984], [2.544, 0.288, 10.071], [9.268, 8.51, 3.506], [8.466, 0.33, 7.206], [6.633, 2.407, 10.778], [10.056, 5.468, 6.483], [2.267, 0.013, 2.245]], "Ta": [[4.064, 4.055, 3.685], [2.858, 7.661, 10.467], [9.617, 7.238, 6.228], [10.587, 8.902, 9.376], [0.077, 3.871, 10.43], [6.697, 6.633, 8.367], [6.456, 1.021, 1.26], [7.961, 9.068, 0.022], [6.4, 3.725, 9.372], [0.008, 9.17, 4.244], [5.078, 0.104, 5.941], [7.881, 2.086, 4.317], [3.407, 4.722, 9.512], [0.907, 0.825, 9.343]], "Y": [[8.256, 3.67, 1.143], [9.696, 6.944, 1.845], [3.997, 9.74, 2.441], [4.614, 10.436, 9.734], [9.344, 3.632, 7.55], [2.278, 9.039, 7.001], [0.085, 3.801, 4.023], [5.909, 6.447, 1.01], [2.656, 1.847, 0.955], [1.292, 5.754, 7.148], [10.177, 0.802, 1.997], [8.461, 1.042, 9.49]]}}, "run_times": ["melt and quench on the learned potential PET-MAD-S 1.6 (with VASP's single points, to correct its pressure), 6 runs (100 to 103 atoms): 3,856 to 8,103 s each on 4 vCPUs (AMD EPYC, Intel Xeon).", "r²SCAN+rVV10 relaxation in VASP, 6 runs (100 to 103 atoms): 503 to 2,068 s each on 16 vCPUs (AMD EPYC, Intel Xeon).", "r²SCAN response to a field in VASP, 4 runs (100 to 103 atoms): 1,007 to 2,556 s each on 16 vCPUs (AMD EPYC, Intel Xeon).", "r²SCAN+rVV10 force constants in VASP, 4 runs (100 to 103 atoms): 509 to 811 s each on 16 vCPUs (AMD EPYC, Intel Xeon).", "r²SCAN+rVV10 elastic constants in VASP, 6 runs (100 to 103 atoms): 824 to 1,375 s each on 16 vCPUs (AMD EPYC, Intel Xeon).", "HSE06 levels in VASP, 4 runs (100 to 103 atoms): 391 to 502 s each on 16 vCPUs (AMD EPYC, Intel Xeon).", "r²SCAN optical spectrum in VASP, 4 runs (100 to 103 atoms): 721 to 1,151 s each on 16 vCPUs (AMD EPYC, Intel Xeon)."]}